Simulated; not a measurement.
{"formula": "Mg2CdSe3", "space_group": "Cc", "property": "band gap under pressure", "method": {"name": "r²SCAN+rVV10, from cells of slightly less and more volume with the shape and atoms relaxed, at 0 K", "program": "dft", "known_error": "In our tests of r²SCAN on nine mostly stiff crystals without moments, the gap's dE/d ln V was on average 1.0 eV from the measured one and its dE/dP 7 meV per GPa, though a soft crystal's error per GPa can be many times that."}, "notes": ["The remaining notes are on the crystal's structure and ground state.", "The gap in r²SCAN+rVV10 is typically 20 to 30% too narrow, by our tests."], "structure": {"cell": {"a": 7.327, "b": 12.691, "c": 7.33, "beta": 109.48}, "sites": [["Mg", "4a", 0, 0.0828, 0], ["Mg", "4a", 0.0017, 0.2488, 0.5], ["Cd", "4a", 0.0019, 0.415, 0.001], ["Se", "4a", 0.3707, 0.0874, 0.1184], ["Se", "4a", 0.373, 0.2552, 0.6287], ["Se", "4a", 0.385, 0.4168, 0.129]], "relaxed_in": "r²SCAN+rVV10", "starting_structure": "a calculated one from the Alexandria database"}, "values": {"gap_slope_with_pressure_meV_per_GPa": 73.0, "gap_slope_with_log_volume_eV": -3.77, "least_direct_gap_slope_with_log_volume_eV": -3.77, "hydrostatic_bulk_modulus_GPa": 51.7}, "ground_state": {"method": "r²SCAN+rVV10", "program": "dft", "energy_above_hull_meV_per_atom": 17, "band_gap_eV": 2.45, "magnetic_order": "none"}, "notes_on_the_results": {"notes": ["With 2% less and more volume (steps of 0.02 in ln V), and the shape and atoms relaxed, the pressure changes by +1.08 and −0.99 GPa, which is a bulk modulus of 51.7 GPa. Each 1% of volume changes a by 0.33%, b by 0.34% and c by 0.33%, and the angles too.", "The r²SCAN+rVV10 gap changes by +76 meV when squeezed and by −75 meV when stretched, so dE/d ln V is −3.77 eV and dE/dP is 73.0 meV per GPa.", "The gap stays direct, so the least direct gap has nearly the same slope."]}, "run_times": {"this_property": ["r²SCAN+rVV10 relaxation in a fixed cell, 7 runs (12 atoms, 5×5×5 k-mesh): from 15 s (1 step) to 40 s (4 steps) on 16 vCPUs (AMD EPYC), summing to 2.9 min.", "r²SCAN+rVV10 single point with band energies (12 atoms, 32 k-points, bands at 56 k-points): 12 s on 16 vCPUs (AMD EPYC).", "r²SCAN+rVV10 single point with band energies, 2 runs (12 atoms, bands at 24 k-points): 18 s (3×3×3 k-mesh) and 21 s (36 k-points) on 4 vCPUs (AMD EPYC).", "Together these used 52 vCPU-minutes."]}}